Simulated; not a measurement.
{"formula": "LaBiOSe2", "space_group": "P4/nmm", "property": "point defect", "of": {"defect": "O vacancy"}, "method": {"name": "DD-RSH-CAM supercell at one k-point, with the atoms held where r²SCAN+rVV10 left them after a search in PBEsol, and corrected for its size", "program": "VASP 6.6.1, with our DFT code for the band gap and the permittivities, and pydefect 0.10.1 for the correction", "known_error": "Seven anion vacancies' levels were 0.2 eV from measured ones on average."}, "notes": ["Charges from +2 to 0 were calculated, in a supercell of 80 atoms whose images lie 11.7 Å apart. There, at one mean-value k-point, away from Γ, VASP relaxed five defect structures with PBEsol, and then, with r²SCAN+rVV10, the best at each charge that the defect held. A relaxation stops, often at its first step in the second functional, once it is predicted to gain under 4 meV more in the first or 8 meV in the second, and that gain is counted. One that runs out of steps may have up to 50 meV left. The size correction (after Kumagai and Oba) uses a static permittivity taken as 20 to over 200 by axis. In our DFT code's perturbation theory with r²SCAN a polar vibration is imaginary, at 30i cm⁻¹, so the crystal has no static permittivity of its own, and that vibration is taken as real and very soft.", "The remaining notes are on the crystal's structure and ground state.", "The ground state's two gaps alone don't show whether spin–orbit coupling has inverted the bands.", "Without spin–orbit coupling, the gap in r²SCAN+rVV10 of a compound of Pb, Bi or Po can be far wider than the real one, as it is in PbTe and Bi₂Te₃.", "With spin–orbit coupling a gap in r²SCAN+rVV10 is usually too narrow, unless the bands are inverted, so it needn't be nearer the real one than the gap without."], "caution": "Some of these results are doubtful; see the notes after them.", "values": {"host_band_gap_eV": 0.92, "stable_charges": [2, 1, 0], "further_charges_may_be_stable": true, "transition_levels": [{"charges": "+2/+1", "above_valence_band_eV": 0.92, "below_conduction_band_eV": 0.0, "kind": "shallow donor"}, {"charges": "+1/0", "above_valence_band_eV": 0.92, "below_conduction_band_eV": 0.0, "kind": "shallow donor"}]}, "structure": {"origin_choice": 2, "cell": {"a": 4.122, "c": 14.644}, "sites": [["La", "2c", 0.25, 0.25, 0.0829], ["Bi", "2c", 0.25, 0.25, 0.6328], ["O", "2a", 0.75, 0.25, 0], ["Se", "2c", 0.25, 0.25, 0.3978], ["Se", "2c", 0.25, 0.25, 0.8121]], "relaxed_in": "r²SCAN+rVV10", "starting_structure": "a calculated one from the Materials Project"}, "ground_state": {"method": "r²SCAN+rVV10", "program": "our DFT code", "energy_above_hull_meV_per_atom": 0, "magnetic_order": "none"}, "notes_on_the_results": {"notes": ["By its imaginary polar vibration the perfect crystal would distort at 0 K, and these numbers are for the undistorted form.", "VASP then ran DD-RSH-CAM on two of the defect's structures and on the perfect cell, with the atoms held. Those are the states that were stable in r²SCAN or might become so, and the hybrid hasn't tested any other charge. The valence-band top is the perfect cell's highest level, moved by r²SCAN's step from its k-point to the true top, and the gap of 0.9 eV is DD-RSH-CAM's by our DFT code. These values leave out spin–orbit coupling, which narrows the ground state's gap by 0.54 eV. DD-RSH-CAM's share of exact exchange falls from 100% at short range to 7% at long range, which is the inverse of the crystal's electronic permittivity, and is half way between at 0.4 Å.", "As the Fermi level rises through the gap, the defect's charge goes from +2 to +1, then 0. (+2/+1) is shallow: no deeper state of its electron was found, and a hydrogen-like model with a calculated band mass of 0.21 free-electron masses binds it by under 0.01 eV. (+1/0) is shallow: no deeper state of its electron was found, and a hydrogen-like model with a calculated band mass of 0.21 free-electron masses binds it by under 0.01 eV. No negative state was found to be stable in the gap.", "Counting from the valence-band top, the study from r²SCAN+rVV10's energies, in HSE06's gap of 1.0 eV, has (+2/+1) shallow, under 0.01 eV from the conduction-band bottom by a hydrogen-like model; (+1/0) shallow, under 0.01 eV from the conduction-band bottom by a hydrogen-like model.", "At a charge of +2, its 4 nearest La (at first 2.39 Å away) move about 0.25 Å outwards, and its 4 nearest O (at first 2.91 Å away) move about 0.15 Å inwards.", "In DD-RSH-CAM some of the charge is in a band at a charge of +1, so that state is left out.", "No run was made at a negative charge, since the search stops where PBEsol shows no level of the defect's own for more electrons, so such a state isn't ruled out.", "These further numbers aren't settled. A state at a charge of +1 isn't counted, since some of the charge is in a band. If it is counted, then by DD-RSH-CAM's own states, at +2 and +1, (+2/+1) lies 0.75 eV inside the conduction band. The energy of so spread an electron depends on the cell. At its one k-point, the perfect crystal's lowest empty level lies 0.77 eV above the conduction-band bottom, and the electron gains up to 0.10 eV by exchange with itself.", "A shallow level's depth isn't the hybrid's own, since the model takes its mass and permittivity from the study in r²SCAN. In our tests on nine oxides of Zn, Cd or main-group metals, DD-RSH-CAM's gap was always wider than the measured one, by 0.7 eV on average. So this gap may be too wide, and levels may lie nearer one edge or both than is given."]}, "run_times": {"this_property": ["Our DFT code, r²SCAN DFPT permittivity and Born charges with their ground state (10 atoms, 128 k-points, 432-point k-mesh for the density and further k-points of its own for the field's response): 51 s on 16 vCPUs (AMD EPYC).", "Our DFT code, RPA@r²SCAN dielectric matrix at one q-point with its ground state (10 atoms, 4 k-points, 1,038 empty bands, 150 eV screening cutoff): 38 s on 16 vCPUs (Intel Xeon).", "Our DFT code, DD-RSH-CAM single point (10 atoms, 98 k-points): 2.1 min on 16 vCPUs (Intel Xeon).", "Our DFT code, DD-RSH-CAM's screened stand-in single point with band energies (10 atoms, 98 k-points, bands at 2 k-points): 3.6 min on 16 vCPUs (Intel Xeon).", "Our DFT code, r²SCAN single point, 2 runs (10 atoms): 10 s (32 k-points) and 21 s (243 k-points) on 4 vCPUs (AMD EPYC).", "Our DFT code, r²SCAN single point with band energies, 4 runs (10 atoms): from 10 s (98 k-points, bands at 4 k-points) to 30 s (128 k-points, bands at 79 k-points) on 4 vCPUs (AMD EPYC), summing to 79 s.", "Our DFT code, HSE06 single point with band energies (10 atoms, 98 k-points, bands at 3 k-points): 2.5 min on 16 vCPUs (Intel Xeon).", "Our DFT code, r²SCAN DFPT Γ-point phonons, permittivity and Born charges with their ground state (10 atoms, 128 k-points, 432-point k-mesh for the density and further k-points of its own for the field's response): 6.7 min on 4 vCPUs (Intel Xeon 6975P-C).", "Our DFT code, r²SCAN DFPT Γ-point phonons with their ground state (10 atoms, 392 k-points): 6 s on one H100 GPU.", "pydefect, finite-size charge corrections, 6 runs: 3 s each on 4 vCPUs (Intel Xeon), summing to 18 s.", "Its runs, timed or not, include those on the perfect crystal, and the semilocal search for the defect's structures."]}}